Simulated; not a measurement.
{"what": "the C 1s, Si 2p and O 1s XPS lines at a defect", "defect": "a dangling bond on Si, backed by one Ge, one O and one Si", "passivant": "CH₃", "place": "0.6 Å into the Si₀.₇₅Ge₀.₂₅ from interface 1, the upper (001) face of Si₀.₇₅Ge₀.₂₅ under SiO₂", "stack": "HfO₂/SiO₂ on Si₀.₇₅Ge₀.₂₅(001)", "series": ["XPS lines: one dangling bond's passivants (at H102, a dangling bond on Si, backed by one Ge, one O and one Si) in a stack of HfO₂/SiO₂ on Si₀.₇₅Ge₀.₂₅(001), by the passivant", "XPS lines: CH₃ on the dangling bonds in a stack of HfO₂/SiO₂ on Si₀.₇₅Ge₀.₂₅(001)", "XPS lines: CH₃, at the dangling bond that H102 leaves in a stack of HfO₂/SiO₂ on Si(001), and in stacks of the same bonding, by the channel's share of Ge"], "model": "The clean cell has 289 atoms and is 10.9 × 10.9 Å in the plane. It repeats 16 Å of Si₀.₇₅Ge₀.₂₅, 6 Å of amorphous SiO₂, 10 Å of amorphous HfO₂ and 6 Å of amorphous SiO₂, with no vacuum. The cell is a periodic stack of 16 Å of Si₀.₇₅Ge₀.₂₅(001), at Si's r²SCAN lattice in the plane, and 10 Å of amorphous HfO₂, of about 9.5 g/cm³, with 6 Å of amorphous SiO₂ between them on each side. The alloy is ordered, and its outermost plane on each face is all Si. The channel's two faces have 24 Si–O and 4 Si–H bonds, and 2 Si–Si between their own atoms. The film has just enough oxygen to close every shell. The learned potentials NEP89 and PET-MAD melted the film and cooled it over about 160 ps, with restraints that kept the faces' chosen bonds, the layers and a small dipole, and kept it from crystallising. It was chosen from several such quenches for a clean gap and a weak field in the channel, in r²SCAN, as HfO₂/SiO₂ on Si(001), whose elements were then changed. r²SCAN made and undid 12 defects in it, to let it settle, and relaxed its atoms and its period. A real interface has many local structures, and this is only one model.", "method": "XPS binding energies by ΔSCF in VASP 6.6.1, with plane waves to 420 eV and PAW potentials, in the screened hybrid HSE06, the meta-GGA r²SCAN and the GGA PBEsol, each self-consistent. A binding energy is the total energy with one core electron taken from one atom, less the ground state's, with the atoms held. The valence electrons relax about the hole. The hole is spherical and has no spin, and the other core electrons are frozen, so there are no multiplets, spin–orbit splittings, satellites or widths. The structures were relaxed beforehand in our DFT code's HSE06. The runs have the one k-point (¼, ¼, ¼). The electron leaves the cell, and the hole's periodic images are removed by this study's own solution of Komsa and Pasquarello's model, with the layers' calculated optical permittivities. That leaves a lone hole at its nearest interface, with the thick layer on each side going on for ever, and with any layer of under 8.5 Å between them as it is. No layer has free carriers. The defect has the lowest form that a search found near its site, from starts that were built by rule or proposed by learned potentials. It's named as it was built, and its bonds show what it became. Only a few of the added and near atoms have a hole. Most near ones were picked for a bond to an added atom or for the largest change of their potential in our DFT code, so they aren't typical. Each charge has the spin that a search for lower electronic states found in our DFT code, and keeps it with the hole. Of the charges that stayed at the defect, those given are up to three that HSE06 has lowest as the Fermi level crosses the gap of Si₀.₇₅Ge₀.₂₅, with the one at its top, and the neutral one of a bare O vacancy. None under −4 was tried, and those over +4 only for some impurities and added protons. The defect's own images are removed by that model too, with static permittivities, and its cell is lined up with the clean stack at the far atoms. The PAW files are C, Ge_d_GW, H, Hf_sv_GW, O and Si_GW. VASP's warning from BRMIX comes once, as a charged cell's run starts from neutral atoms' densities, and is harmless there. Where mixing didn't settle, a run went on by direct minimisation, and any error from FEXCP is that first try's.", "known_errors": "Against measurements, this study's HSE06 values (r²SCAN's at metals) were off on average by 0.32 eV (28.4%) in 55 shifts of atoms at interfaces or defects (with the right sign in 50 of the 51 of 0.3 eV or more), 0.33 eV (12.1%) in 16 shifts between layers (with the right sign in 16 of the 16 of 0.3 eV or more) and 0.42 eV (42% of a typical shift of 1 eV) in 38 lines counted from another element's or from a metal's Fermi level. Our marks are 25% with nine right signs in ten for each of the first two groups, and 0.5 eV for the third. By those, the first misses. Without GeO₂'s values, whose miss led us to change Ge's PAW file, the first group was 0.29 eV (26.6%) off, and the first misses. 49 more measured values have no calculated one. A measured peak's assignment to a bonding is itself often inferred, and some were measured on another shell, as Ga's and Ge's 3d. Of the shifts in the first two groups, Si's 36 were 0.20 eV (10.8%) off; O's 12 were 0.50 eV (32.1%) off. As a test of the frozen core, HSE06's shifts between gas molecules were set against all-electron ΔSCF in PySCF: C 1s was, on average over 6 shifts, 0.09 eV (2%) off, mostly too large; Si 2p was, on average over 5 shifts, 0.26 eV (12%) too large; O 1s was, on average over 15 shifts, 0.02 eV (1%) off. In r²SCAN, a cell of twice the area moved six shifts in three clean stacks by up to 0.04 eV (4% of a shift of 1 eV), and a 4 × 4 mesh of k-points by up to 0.01. A shift between two layers includes this model's interface dipole. Its error can only be judged from the band offsets, which have the functional's own error too. In our DFT code's HSE06 its barrier for holes from amorphous HfO₂ into amorphous SiO₂, as a mean over its interfaces, is 0.54 eV (53%) under the median of 2 laboratories' measurements. Over this study's defects the size checks average 0.02, 0.03 and 0.07 eV at charges 0, ±1 and ±2 (about 9, 3 and 6% of the initial-state changes), though far-reaching forms have none. At ±3 and ±4, where few have one, the correction for the defect's images averages 0.4 eV (25%). No higher charge has one, so those are the least sure. ", "notes": ["A hole and its periodic images can pull an empty level under the filled ones, and the lowest state then has electrons in that level, which sudden photoemission need not put there. Where that happened or was likely, or the run didn't settle, the value is instead that of the state which direct minimisation reaches from the ground state's orbitals, with no empty bands, of which VASP warns. That is so in r²SCAN and PBEsol for O212 in the clean stack, O247 in the clean stack and O142 in the clean stack."], "conventions": "A shift is positive where the binding energy is higher, and counts from a layer's mean line in the clean stack: Si 2p from that of the Si₀.₇₅Ge₀.₂₅ and O 1s from that of the amorphous SiO₂ between interfaces 1 and 2. A mean line is that of the layer's regular inner atoms, with their mean initial state and the mean screening of up to three of them. A shift's initial-state part is that of the core's Kohn–Sham level in the ground state, and its final-state part is the rest, which comes from how the hole is screened. Each binding energy is calculated as a difference from the same line in a gas, and put on an absolute scale by the measured C 1s at 290.91 eV in CH₄ (as given in Huang, J. Chem. Theory Comput., 20, 7990, 2024), Si 2p at 107.3 eV in SiH₄ (as given in Ozaki, arXiv:1607.05544, 2016) and O 1s at 539.9 eV in H₂O (as given in Huang, J. Chem. Theory Comput., 20, 7990, 2024). A shift uses no measured value. The valence edge of Si₀.₇₅Ge₀.₂₅ is its bulk's, at the layer's middle in the clean stack, in each functional's own bands, and a crystal's includes spin–orbit coupling. Its distance from this cell's last filled level is our DFT code's, with r²SCAN's for PBEsol. A measurement from the Fermi level is higher by that level's height over the edge. An IAO charge is an atom's charge in our DFT code's intrinsic atomic orbitals, in HSE06, without the hole. Atoms keep their numbers in the clean stack. A depth counts from the plane that divides two layers, which an interface's own atoms can lie on either side of. Interface 1 is the upper (001) face of Si₀.₇₅Ge₀.₂₅ under SiO₂. Interface 2 is the first interface of SiO₂ with HfO₂. Interface 3 is the second interface of SiO₂ with HfO₂. Interface 4 is the lower (001) face of Si₀.₇₅Ge₀.₂₅ under SiO₂. Added atoms follow the last. A change is an atom's binding energy with the defect, less its own in the clean stack. Places in Å count from the defect's centre, with z across the layers.", "mean_lines_of_the_clean_stack": [{"line": "Si 2p", "layer": "Si₀.₇₅Ge₀.₂₅", "inner_atoms": 48, "of_which_a_hole_counts_in_the_mean": 1, "shift_eV": "the zero", "Si 2p binding energy from the valence edge of Si₀.₇₅Ge₀.₂₅, eV": {"HSE06": 99.41, "r²SCAN": 99.54, "PBEsol": 99.83}, "standard_deviation_of_their_initial_state_shifts_in_PBEsol_eV": 0.08, "slope_of_the_layer's_initial_state_shifts_along_z_in_PBEsol_eV_per_nm": 0.04, "part of the line that is screening by the other layers, in the continuum model, eV": 0.02}, {"line": "Si 2p", "layer": "amorphous SiO₂ between interfaces 1 and 2", "inner_atoms": 9, "of_which_a_hole_counts_in_the_mean": 3, "shift_eV": {"HSE06": 3.74, "r²SCAN": 3.82, "PBEsol": 3.44}, "Si 2p binding energy from the valence edge of Si₀.₇₅Ge₀.₂₅, eV": {"HSE06": 103.14, "r²SCAN": 103.36, "PBEsol": 103.27}, "standard_deviation_of_their_initial_state_shifts_in_PBEsol_eV": 0.21, "slope_of_the_layer's_initial_state_shifts_along_z_in_PBEsol_eV_per_nm": -0.34, "part of the line that is screening by the other layers, in the continuum model, eV": -0.55}, {"line": "O 1s", "layer": "amorphous SiO₂ between interfaces 1 and 2", "inner_atoms": 14, "of_which_a_hole_counts_in_the_mean": 3, "shift_eV": "the zero", "O 1s binding energy from the valence edge of Si₀.₇₅Ge₀.₂₅, eV": {"HSE06": 532.23, "r²SCAN": 532.53, "PBEsol": 532.67}, "standard_deviation_of_their_initial_state_shifts_in_PBEsol_eV": 0.16, "slope_of_the_layer's_initial_state_shifts_along_z_in_PBEsol_eV_per_nm": -0.34, "part of the line that is screening by the other layers, in the continuum model, eV": -0.55}, {"line": "O 1s", "layer": "amorphous HfO₂", "inner_atoms": 27, "of_which_a_hole_counts_in_the_mean": 3, "shift_eV": {"HSE06": -1.34, "r²SCAN": -1.39, "PBEsol": -1.31}, "O 1s binding energy from the valence edge of Si₀.₇₅Ge₀.₂₅, eV": {"HSE06": 530.89, "r²SCAN": 531.14, "PBEsol": 531.36}, "standard_deviation_of_their_initial_state_shifts_in_PBEsol_eV": 0.23, "slope_of_the_layer's_initial_state_shifts_along_z_in_PBEsol_eV_per_nm": 0.02, "part of the line that is screening by the other layers, in the continuum model, eV": 0.01}, {"line": "Si 2p", "layer": "amorphous SiO₂ between interfaces 3 and 4", "inner_atoms": 8, "of_which_a_hole_counts_in_the_mean": 3, "shift_eV": {"HSE06": 3.93, "r²SCAN": 4.02, "PBEsol": 3.61}, "Si 2p binding energy from the valence edge of Si₀.₇₅Ge₀.₂₅, eV": {"HSE06": 103.34, "r²SCAN": 103.55, "PBEsol": 103.44}, "standard_deviation_of_their_initial_state_shifts_in_PBEsol_eV": 0.53, "slope_of_the_layer's_initial_state_shifts_along_z_in_PBEsol_eV_per_nm": -0.11, "part of the line that is screening by the other layers, in the continuum model, eV": -0.56}, {"line": "O 1s", "layer": "amorphous SiO₂ between interfaces 3 and 4", "inner_atoms": 16, "of_which_a_hole_counts_in_the_mean": 3, "shift_eV": {"HSE06": 0.05, "r²SCAN": 0.04, "PBEsol": 0.03}, "O 1s binding energy from the valence edge of Si₀.₇₅Ge₀.₂₅, eV": {"HSE06": 532.28, "r²SCAN": 532.57, "PBEsol": 532.7}, "standard_deviation_of_their_initial_state_shifts_in_PBEsol_eV": 0.33, "slope_of_the_layer's_initial_state_shifts_along_z_in_PBEsol_eV_per_nm": -0.11, "part of the line that is screening by the other layers, in the continuum model, eV": -0.55}], "the_same_atoms_in_the_clean_stack": [{"atom": "Si91", "place": "0.6 Å into the Si₀.₇₅Ge₀.₂₅ from interface 1", "bonds_angstrom": {"H102": 1.477, "O97": 1.66, "Si88": 2.32, "Ge81": 2.339}, "iao_charge": 0.69, "Si 2p shift, eV": {"HSE06": 0.95, "r²SCAN": 1.0, "PBEsol": 0.85}, "parts_of_PBEsol's_shift_eV": {"initial_state": 0.25, "final_state": 0.6}}, {"atom": "O205", "place": "2.5 Å into the amorphous SiO₂ from interface 1", "bonds_angstrom": {"Si175": 1.616, "Si275": 1.617}, "bond_angles_degrees": [147], "iao_charge": -0.92, "O 1s shift, eV": {"HSE06": 0.0, "r²SCAN": 0.0, "PBEsol": 0.01}, "parts_of_PBEsol's_shift_eV": {"initial_state": -0.03, "final_state": 0.04}}], "with_the_defect": [{"charge": "0", "net_spin_moment_mu_B": 0, "Fermi levels at which our DFT code's HSE06 has it lowest of the charges that stayed at the defect, in eV over the valence edge of Si₀.₇₅Ge₀.₂₅ where that layer comes nearest, in a gap of 0.91 eV": [0.0, 0.91], "place": "0.2 Å into the amorphous SiO₂ from interface 1", "new_bonds_angstrom": {"Si91–C290": 1.86, "C290–H291": 1.08, "C290–H292": 1.1, "C290–H293": 1.09}, "atoms_with_a_hole": [{"atom": "C290", "which": "added", "place": "0.3 Å into the amorphous SiO₂ from interface 1", "bonds_angstrom": {"H291": 1.077, "H293": 1.086, "H292": 1.095, "Si91": 1.86}, "iao_charge": -0.77, "C 1s binding energy from the valence edge of Si₀.₇₅Ge₀.₂₅, eV": {"HSE06": 283.29, "r²SCAN": 283.52, "PBEsol": 283.66}}, {"atom": "Si91", "which": "bonded to the added C", "place": "0.7 Å into the Si₀.₇₅Ge₀.₂₅ from interface 1", "bonds_angstrom": {"O97": 1.666, "C290": 1.86, "Si88": 2.323, "Ge81": 2.334}, "iao_charge": 0.87, "Si 2p shift, eV": {"HSE06": 0.89, "r²SCAN": 0.94, "PBEsol": 0.81}, "parts_of_PBEsol's_shift_eV": {"initial_state": 0.23, "final_state": 0.58}, "change_eV": {"HSE06": -0.06, "r²SCAN": -0.06, "PBEsol": -0.04}, "parts_of_PBEsol's_change_eV": {"initial_state": -0.01, "final_state": -0.03}}, {"atom": "O205", "which": "3.4 Å from the defect's centre", "place": "2.5 Å into the amorphous SiO₂ from interface 1", "bonds_angstrom": {"Si175": 1.621, "Si275": 1.624}, "bond_angles_degrees": [147], "iao_charge": -0.92, "O 1s shift, eV": {"HSE06": 0.01, "r²SCAN": 0.0, "PBEsol": 0.02}, "parts_of_PBEsol's_shift_eV": {"initial_state": 0.04, "final_state": -0.02}, "change_eV": {"HSE06": 0.0, "r²SCAN": 0.0, "PBEsol": 0.01}, "parts_of_PBEsol's_change_eV": {"initial_state": 0.08, "final_state": -0.07}}], "near_atoms_angstrom": {"C290": [0.08, 0.04, 0.13], "H292": [0.36, 0.83, -0.58], "H293": [0.96, -0.57, 0.28], "H291": [-0.19, 0.52, 1.06], "Si91": [-1.21, -0.83, -0.89], "O97": [-2.3, -1.92, -0.26], "O272": [-0.23, -2.05, 2.19], "O129": [-2.13, -0.09, 2.12], "Ge81": [0.28, -1.99, -2.26], "O103": [1.25, 2.77, 0.79], "Si88": [-2.44, 0.81, -2.0], "O101": [1.75, -2.74, 0.51], "O205": [-0.95, 2.26, 2.29], "Si92": [2.01, 2.81, -0.7], "Si217": [-1.68, -1.52, 2.76], "Si119": [1.29, -2.65, 2.06], "Si84": [2.96, 0.91, -1.87], "Si175": [-2.38, 1.5, 2.3], "Si275": [0.0, 3.4, 1.62], "Si76": [1.71, -0.48, -3.36], "Si90": [1.35, -3.52, -0.85], "O106": [3.84, -0.62, 0.8], "O236": [2.53, -1.79, 2.71], "Si83": [0.37, 3.57, -2.19], "Si94": [-3.43, -3.03, -0.74]}, "PBEsol's initial-state changes of the near atoms' lines, with no hole, eV": {"Si91 2p": -0.01, "O97 1s": 0.03, "O272 1s": 0.01, "O129 1s": 0.04, "Ge81 2p": -0.09, "O103 1s": -0.02, "Si88 2p": -0.06, "O101 1s": 0.04, "O205 1s": 0.08, "Si92 2p": 0.03, "Si217 2p": 0.03, "Si119 2p": 0.04, "Si84 2p": 0.03, "Si175 2p": 0.06, "Si275 2p": 0.03, "Si76 2p": -0.02, "Si90 2p": 0.01, "O106 1s": 0.03, "O236 1s": 0.03, "Si83 2p": 0.02, "Si94 2p": 0.05}}], "agreement_of_the_functionals_on_the_changes": {"margin": 0.1, "all methods": {"on_each_atom's_sign": {"agree": 0, "disagree": 0, "too_close_to_tell": 2}, "on_each_pair's_order": {"agree": 0, "disagree": 0, "too_close_to_tell": 1}}, "r²SCAN against HSE06": {"on_each_atom's_sign": {"agree": 0, "disagree": 0, "too_close_to_tell": 2}, "on_each_pair's_order": {"agree": 0, "disagree": 0, "too_close_to_tell": 1}, "mean_difference": 0.0, "mean_absolute_difference_as_percent_of_the_mean_size": null, "mean_absolute_difference_in_changes_between_atoms_as_percent_of_their_mean_size": null}, "PBEsol against HSE06": {"on_each_atom's_sign": {"agree": 0, "disagree": 0, "too_close_to_tell": 2}, "on_each_pair's_order": {"agree": 0, "disagree": 0, "too_close_to_tell": 1}, "mean_difference": 0.015, "mean_absolute_difference_as_percent_of_the_mean_size": null, "mean_absolute_difference_in_changes_between_atoms_as_percent_of_their_mean_size": null}}, "median minutes for one hole on 32 CPUs, with each functional starting from the last one's orbitals": {"PBEsol": 14.9, "r²SCAN": 11.7, "HSE06": 73.2}, "run_times": ["single points of the ground state in VASP, in PBEsol, then r²SCAN, then HSE06, 2 runs (289 to 292 atoms): 5,301 to 8,825 s each on 32 vCPUs (AMD EPYC).", "single points with a core hole in VASP, in PBEsol, then r²SCAN, then HSE06, 20 runs (289 to 292 atoms): 3,864 to 10,759 s each on 32 vCPUs (AMD EPYC, Intel Xeon).", "single points with a core hole and no empty bands in VASP, from PBEsol's ground state, in PBEsol, then r²SCAN, 3 runs (289 atoms): 1,570 to 3,064 s each on 32 vCPUs (AMD EPYC, Intel Xeon)."]}